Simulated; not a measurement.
{"formula": "PSeCl9", "space_group": "Ima2", "property": "orbital make-up of the electronic states", "method": {"name": "r²SCAN+rVV10, with Löwdin's projections of the states", "program": "our DFT code", "known_error": "In our tests on 61 crystals, our DFT code and VASP agreed within 0.05 eV on a centre and 1 point on a share nine times in ten, but another choice of orbitals often changes a share by 10 to 60% of itself, and typically moves a centre by 0.1 eV, or by 0.3 for an early metal's d and 0.7 for a metal's p."}, "notes": ["Our DFT code projects the states on free atoms' orbitals, made orthogonal by Löwdin's method, and our own script averages over energy, so counts and shares are approximate.", "A shell's centre is the mean energy of the middle 80% of its filled states, over all its element's atoms, and its marks are the means around their 10% and 90% points. Its count includes its share of the bonds, so a formally empty shell has one too.", "Energies are from the valence-band top, and states are counted down to −17 eV. A shell may have gaps between its marks, so its centre is a mean and needn't be a level. Weight in a distant band can pull a mark far out, and the centre too.", "The shares of the highest filled and the lowest empty state are means over any states that are degenerate with them. Those within 0.3 eV can differ, since a flatter band nearby can outweigh that state.", "The rest of the states lies in shells that aren't named, such as most elements' outer s, or in no orbital, as between the atoms.", "These states are calculated without spin–orbit coupling, which would split Se 4p.", "The remaining notes are on the crystal's structure and ground state.", "The gap of a halide in r²SCAN+rVV10 is typically 25 to 35% too narrow, by our tests."], "values": {"filled_shells": {"P 3p": {"electrons_per_atom": 1.8, "centre_eV": null, "lower_mark_eV": null, "upper_mark_eV": -6.1}, "Se 4p": {"electrons_per_atom": 3.0, "centre_eV": null, "lower_mark_eV": null, "upper_mark_eV": -3.8}, "Cl 3p": {"electrons_per_atom": 5.2, "centre_eV": -2.62, "lower_mark_eV": -6.1, "upper_mark_eV": -0.6}}, "shares_within_0.3_eV_of_the_valence_band_top_percent": {"Cl 3p": 89, "Se 4p": 1, "the rest": 10}, "shares_within_0.3_eV_of_the_conduction_band_bottom_percent": {"Se 4p": 46, "Cl 3p": 43, "the rest": 11}, "shares_of_the_highest_filled_state_percent": {"Cl 3p": 90, "Se 4p": 1, "the rest": 9}, "shares_of_the_lowest_empty_state_percent": {"Se 4p": 45, "Cl 3p": 43, "the rest": 12}}, "structure": {"cell": {"a": 16.603, "b": 11.832, "c": 11.589}, "sites": [["P", "8c", 0.0099, 0.2241, 0], ["Se", "4b", 0.25, 0.0351, 0.2933], ["Se", "4b", 0.25, 0.601, 0.2169], ["Cl", "4b", 0.25, 0.0901, 0.7258], ["Cl", "4b", 0.25, 0.1201, 0.1134], ["Cl", "4b", 0.25, 0.1943, 0.3962], ["Cl", "4b", 0.25, 0.5802, 0.9769], ["Cl", "4b", 0.25, 0.6228, 0.4057], ["Cl", "4b", 0.25, 0.6738, 0.6861], ["Cl", "8c", 0.0533, 0.628, 0.6024], ["Cl", "8c", 0.062, 0.6801, 0.9117], ["Cl", "8c", 0.0732, 0.1267, 0.8974], ["Cl", "8c", 0.0831, 0.1813, 0.5894], ["Cl", "8c", 0.1055, 0.0446, 0.2903], ["Cl", "8c", 0.1051, 0.5952, 0.2128]], "relaxed_in": "r²SCAN+rVV10", "starting_structure": "a calculated one from the Materials Project"}, "ground_state": {"method": "r²SCAN+rVV10", "program": "our DFT code", "energy_above_hull_meV_per_atom": 0, "magnetic_order": "none"}, "notes_on_the_results": {"notes": ["Part of P 3p lies far down, among the s bands, which pull its lower mark down to −15.0 eV, and can pull its centre too, which comes out at −7.62 eV, so neither is given as a value.", "Part of Se 4p lies far down, among the s bands, which pull its lower mark down to −14.2 eV, and can pull its centre too, which comes out at −5.86 eV, so neither is given as a value."]}, "run_times": {"this_property": ["Our DFT code, r²SCAN+rVV10 single point with density of states (44 atoms, 3×3×3 k-mesh, 6×6×6 k-mesh for the density of states): 7.4 min on 16 vCPUs (Intel Xeon)."]}}